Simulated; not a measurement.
{"material": "amorphous Sn₄₃Ga₃₆In₂₁ oxide", "nominal_atomic_percent": {"Ga": 13.26, "In": 7.73, "O": 63.17, "Sn": 15.84}, "how_its_cells_were_made": "The learned potential PET-MAD-S 1.6 cooled 6 melts of about 101 atoms (starting temperature 3400 to 3800 K) at 76 to 83 K/ps, with its pressure corrected to DFT's, to 45% of their starting temperature, and then to 300 K in a few ps. VASP, in r²SCAN+rVV10 without spin, then relaxed each glass's atoms and volume at 0 K. Springs kept the hot anions from pairing. So fast a quench leaves more disorder than a real glass has, and the composition may really crystallise or unmix.", "cell": "Number 2 of 6. One cell's values scatter about the glass's.", "atoms_in_the_cell": {"Ga": 13, "In": 7, "O": 62, "Sn": 16}, "structure": {"method": "A learned potential's quench, last relaxed in r²SCAN+rVV10 by our DFT code.", "cubic_cell_side_angstrom": 10.743, "positions_angstrom": {"Ga": [[4.12, 1.41, 4.6], [3.88, 4.25, 0.9], [9.55, 6.42, 6.71], [4.92, 6.7, 7.72], [1.82, 10.32, 10.04], [0.0, 4.19, 0.55], [4.87, 0.79, 1.87], [8.88, 4.33, 3.2], [4.28, 3.26, 7.23], [6.36, 9.38, 3.5], [8.55, 5.34, 9.82], [0.25, 9.69, 7.45], [6.04, 4.3, 9.32]], "In": [[4.58, 1.43, 9.77], [7.62, 8.63, 7.85], [1.25, 0.11, 4.91], [8.88, 2.25, 9.52], [3.97, 9.65, 7.38], [3.39, 4.93, 4.48], [6.1, 3.61, 3.73]], "O": [[1.98, 9.85, 6.63], [7.14, 8.56, 9.92], [2.24, 4.84, 6.44], [1.38, 8.5, 9.75], [7.32, 5.3, 3.37], [2.24, 5.81, 9.35], [7.71, 10.54, 2.5], [5.63, 2.19, 8.05], [4.05, 3.88, 2.7], [5.44, 1.71, 3.37], [2.45, 1.36, 3.8], [0.98, 2.15, 6.24], [6.14, 10.14, 7.87], [3.47, 7.52, 6.89], [10.21, 0.02, 3.28], [3.72, 8.53, 1.03], [1.9, 9.41, 3.45], [8.86, 8.08, 6.22], [3.42, 1.66, 1.08], [3.09, 2.62, 8.52], [3.92, 3.03, 5.49], [1.21, 7.38, 1.49], [6.23, 7.44, 6.76], [5.08, 3.38, 10.56], [4.66, 10.16, 3.09], [7.73, 4.01, 8.6], [8.02, 5.51, 6.04], [4.64, 0.37, 5.98], [6.73, 5.76, 10.3], [9.53, 8.83, 0.7], [6.44, 8.48, 1.64], [10.14, 4.45, 7.21], [0.3, 7.48, 7.55], [3.47, 10.49, 9.26], [1.95, 4.1, 0.91], [4.91, 4.88, 7.97], [8.74, 0.8, 0.26], [2.59, 6.7, 3.71], [7.68, 8.08, 3.89], [5.89, 0.43, 0.38], [0.03, 2.5, 1.83], [4.49, 7.59, 9.32], [0.13, 2.99, 9.61], [10.31, 8.15, 3.48], [7.31, 10.37, 5.14], [9.54, 9.4, 8.61], [10.28, 5.93, 10.39], [8.73, 6.75, 8.55], [4.19, 6.05, 0.78], [6.8, 2.69, 5.62], [8.89, 3.85, 0.2], [5.15, 7.91, 4.13], [10.25, 10.37, 5.89], [10.21, 5.17, 2.27], [1.21, 10.69, 0.93], [5.32, 5.19, 5.07], [9.48, 3.41, 4.77], [0.05, 5.99, 5.16], [1.53, 4.08, 3.78], [7.94, 2.84, 2.65], [8.46, 1.69, 7.5], [0.75, 0.37, 8.71]], "Sn": [[5.7, 7.41, 0.17], [0.52, 4.0, 5.53], [7.59, 9.86, 0.6], [6.69, 6.62, 4.89], [6.61, 0.9, 6.62], [9.05, 9.33, 4.67], [8.33, 3.59, 6.57], [9.1, 1.34, 2.2], [2.0, 2.59, 2.29], [1.94, 6.44, 7.53], [0.64, 6.43, 3.27], [0.37, 9.28, 2.0], [3.56, 8.41, 3.04], [1.22, 2.23, 8.19], [10.13, 7.83, 9.73], [2.65, 7.17, 10.73]]}}, "density": {"method": "The volume that VASP's r²SCAN+rVV10 gave after the learned potential's quench.", "known_error": "It was 4% from the measured density (root mean square) in 45 oxide glasses and dense films.", "g_per_cm3": 6.16}, "thermal_conductivity": {"method": "Calculated by the harmonic theory of Allen and Feldman, in r²SCAN+rVV10 without spin, by our plane-wave PAW DFT code. That relaxed the cell's atoms again at its volume, to 0.003 eV/Å, and found its force constants by perturbation theory, at 500 eV and Γ. They were interpolated to 4×4×4 wavevectors, with the long-ranged forces of the Born charges. A mode's diffusivity sums its couplings to the others by the heat flux, and we gave that sum's delta function a Gaussian's standard deviation of 1.1 meV, which is four spacings of the lower half of the modes. The modes have Bose–Einstein statistics, and the structure is frozen at every temperature. Anharmonicity, the long free paths of sound waves, any electrons' heat and a film's interfaces are left out.", "known_error": "It usually reads low, and it failed its check on films. For about 55 bulk oxide glasses at room temperature, it gave a median 0.8 of the measured value, and 0.65 to 1.1 for eight in ten. About a quarter of those were measured as diffusivities, which we multiplied by our own heat capacities. For 19 oxide and nitride films the median was 0.8 too, but that range was 0.5 to 1.6, and it predicted the changes between one laboratory's films no better than assuming none. In–Zn and In–Ga–Zn oxides read 0.45 to 0.75, and no oxide of Hf or Zr could be checked. Other temperatures are nearly unchecked, and the cold values can be much lower still, as Si₃N₄'s was at 100 K.", "at_300_k_w_per_m_k": 0.794, "along_x_y_and_z_at_300_k_w_per_m_k": [0.847, 0.821, 0.713], "by_temperature_w_per_m_k": {"100 K": 0.439, "150 K": 0.58, "200 K": 0.678, "250 K": 0.746, "300 K": 0.794, "400 K": 0.853, "500 K": 0.886, "600 K": 0.906}}, "dielectric_response": {"method": "Perturbation theory in r²SCAN+rVV10 by our DFT code, on a shifted 2×2×2 mesh, with the ions' part from the harmonic modes at Γ. One soft mode can dominate that part in a cell.", "known_error": "These weren't themselves checked against measurements. In 356 oxide cells both constants were a median 2% above those of a method in VASP, whose static constant erred by about 25% against measured oxides. That one was 1.6 to 1.8 times too high for five of nine films with much La or Zr, and only 0.4 to 0.6 of the four highest measured constants, those of Nb₂O₅, SrTa₂O₆, LaLuO₃ and a bismuth borate.", "electronic_dielectric_constant": 4.08, "static_dielectric_constant": 15.0, "mean_born_charges_e": {"Ga": 3.03, "In": 3.36, "O": -2.05, "Sn": 4.0}}, "run_times": ["r²SCAN+rVV10 relaxation, perturbation theory with a field and Allen–Feldman sums in our DFT code (98 atoms): 693 s on 16 vCPUs (AMD EPYC)."]}